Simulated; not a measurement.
{"formula": "C16H13BrO", "space_group": "P-1", "property": "effective masses", "method": {"name": "r²SCAN+rVV10 without spin–orbit coupling or phonons, as the bare bands' conductivity masses, averaged over each edge's carriers at 300 K", "program": "The DFT code and BoltzTraP2 26.3.1"}, "notes": ["A carrier's mass is the harmonic mean over directions.", "The distance to the next band is the least at one k-point, among the states within 0.1 eV of the edge.", "A density-of-states mass gives the effective density of states at 300 K, and can lie under the conductivity mass where a band isn't parabolic.", "Values are capped at 50 mₑ. A heavier mass is only rough, and the interpolation's noise can make it far too light.", "Coordinates of k are in the reciprocal axes of the conventional cell.", "The remaining notes are on the crystal's structure and ground state.", "In a crystal of molecules, the gap in r²SCAN+rVV10 was typically 35 to 45% narrower than by G₀W₀ in our tests."], "caution": "Some of these results are doubtful; see the notes after them.", "structure": {"cell": {"a": 5.766, "b": 6.974, "c": 15.461, "alpha": 83.28, "beta": 86.89, "gamma": 88.92}, "sites": [["C", "2i", 0.0299, 0.2966, 0.4352], ["C", "2i", 0.0296, 0.3856, 0.1901], ["C", "2i", 0.0478, 0.6382, 0.6536], ["C", "2i", 0.1012, 0.3359, 0.2741], ["C", "2i", 0.0978, 0.7904, 0.4123], ["C", "2i", 0.1528, 0.7535, 0.4959], ["C", "2i", 0.1777, 0.8464, 0.2543], ["C", "2i", 0.1903, 0.5323, 0.8242], ["C", "2i", 0.255, 0.8532, 0.3384], ["C", "2i", 0.2722, 0.4798, 0.9143], ["C", "2i", 0.2674, 0.555, 0.6675], ["C", "2i", 0.3171, 0.9171, 0.1826], ["C", "2i", 0.3346, 0.5003, 0.7516], ["C", "2i", 0.3894, 0.0011, 0.7258], ["C", "2i", 0.4749, 0.9291, 0.3473], ["C", "2i", 0.4665, 0.0054, 0.8095], ["H", "2i", 0.0094, 0.7864, 0.2462], ["H", "2i", 0.0825, 0.2279, 0.602], ["H", "2i", 0.1439, 0.358, 0.1346], ["H", "2i", 0.1799, 0.5626, 0.9614], ["H", "2i", 0.2709, 0.2717, 0.2852], ["H", "2i", 0.2447, 0.3263, 0.9361], ["H", "2i", 0.2224, 0.9381, 0.7186], ["H", "2i", 0.331, 0.7605, 0.5144], ["H", "2i", 0.3876, 0.5329, 0.6131], ["H", "2i", 0.361, 0.9485, 0.8665], ["H", "2i", 0.4581, 0.5048, 0.9162], ["H", "2i", 0.4639, 0.0619, 0.5882], ["H", "2i", 0.5048, 0.4355, 0.7614], ["O", "2i", 0.2379, 0.2798, 0.4492], ["Br", "2i", 0.2016, 0.9134, 0.0698]], "relaxed_in": "r²SCAN+rVV10", "starting_structure": "a measured one from the Crystallography Open Database"}, "values": {"electron_mass_mₑ": 9.6, "electron_masses_by_direction_mₑ": {"at 20° from the normal to the ac plane": 4.3, "at 19° from a": 16, "at 2° from the normal to the ab plane": "over 50"}, "electron_density_of_states_mass_mₑ": 6.7, "effective_density_of_conduction_states_at_300_K_per_cm3": 4.3e+20, "conduction_bottom_at": "zone-boundary point k = (0, 0, 0.5)", "distance_to_the_next_conduction_band_eV": 0.31, "hole_mass_mₑ": 41, "hole_masses_by_direction_mₑ": {"at 6° from [110]": 30, "at 10° from [1−10]": 37, "at 9° from the normal to the ab plane": "over 50"}, "hole_density_of_states_mass_mₑ": 19, "effective_density_of_valence_states_at_300_K_per_cm3": 2e+21, "valence_top_at": "near k = (0.2, −0.08, 0.33)", "distance_to_the_next_valence_band_eV": 0.0}, "ground_state": {"method": "r²SCAN+rVV10", "program": "dft", "energy_above_hull_meV_per_atom": 188, "magnetic_order": "none"}, "notes_on_the_results": {"notes": ["Electrons, whose edge lies at the zone-boundary point k = (0, 0, 0.5): 4.26 mₑ at 20° from the normal to the ac plane, 15.9 at 19° from a and 62 at 2° from the normal to the ab plane, with a harmonic mean of 9.57. Their density-of-states mass, with all bands and valleys, is 6.67 mₑ. At the edge's own wavevector, the next band lies 0.60 eV higher. Among the states within 0.1 eV of the edge, that vertical distance falls to about 0.31 eV.", "The valence band comes within 0.02 eV of its top at the zone-boundary point k = (0, 0, 0.5) too.", "Holes, whose edge lies at a point near k = (0.2, −0.08, 0.33): 29.8 mₑ at 6° from [110], 36.6 at 10° from [1−10] and 82 at 9° from the normal to the ab plane, with a harmonic mean of 41.1. Their band comes within 0.02 eV of that edge at the zone-boundary point k = (0, 0, 0.5), where the gap counts as direct. Their density-of-states mass, with all bands and valleys, is 18.6 mₑ. At the edge's own wavevector, the next band lies 0.13 eV lower. Among the states within 0.1 eV of the edge, that vertical distance falls to zero.", "HSE06 puts the valence top at zone-boundary point k = (0.5, 0.5, 0), so the holes' masses may differ from these.", "The remaining notes are on the crystal's structure and ground state.", "Its volume ends 7% smaller than in the measured structure from which it began. The calculation leaves out thermal and zero-point expansion."], "on_the_method": {"known_error": "We have no test on crystals of molecules or on bands as narrow as its electrons' and holes', whose masses depend strongly on the functional, and whose real carriers often hop as small polarons."}}, "run_times": {"this_property": ["r²SCAN+rVV10 single point with band energies, 5 runs (62 atoms, 16 k-points): from 7 s (bands at 1 k-point) to 52 s (bands at 320 k-points) on 16 vCPUs (AMD EPYC), summing to 2.4 min.", "BoltzTraP2, band interpolation and Boltzmann transport (62 atoms, 8 bands, 269 irreducible k-points): 4 s on 4 vCPUs (AMD EPYC).", "Together these used 38 vCPU-minutes."]}}